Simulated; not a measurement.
{"formula": "Sb4Te3", "space_group": "R-3m", "property": "Mössbauer parameters", "of": {"nucleus": "121Sb"}, "method": {"name": "r²SCAN+rVV10", "program": "dft", "known_error": "These runs use's own PAW data, which differ from the ground state's."}, "notes": ["The parameters are for atoms at rest. Velocities are for the γ ray of 37.13 keV. The coupling is eQVzz, for the ground level's tabulated quadrupole moment Q of −543 mb (Stone, IAEA, INDC(NDS)-0833, 2021). A site's number counts its element's sites in the structure's order.", "Spin–orbit coupling is left out, which can move the gradients at and beside Sb and Te. In our tests it moved some heavy elements' by next to nothing, and Bi's in Bi₂Se₃ by over half.", "The remaining notes are on the crystal's structure and ground state.", "The ground state's two gaps alone don't show whether spin–orbit coupling has inverted the bands."], "caution": "The crystal's structure or ground state is in some doubt; see the notes after the results.", "structure": {"cell": {"a": 4.304, "c": 42.137}, "sites": [["Sb", "6c", 0, 0, 0.1485], ["Sb", "6c", 0, 0, 0.2868], ["Te", "3a", 0, 0, 0], ["Te", "6c", 0, 0, 0.4201]], "relaxed_in": "r²SCAN+rVV10", "starting_structure": "a calculated one from the Materials Cloud three-dimensional crystals database, as copied in the data set Massive Atomic Diversity"}, "values": {"sites": {"Sb1": {"isomer_shift_mm_per_s": -2.94, "quadrupole_coupling_mm_per_s": 2.48, "Vzz_1e21_V_per_m2": -5.65, "asymmetry": 0, "Vzz_axis": "along c"}, "Sb2": {"isomer_shift_mm_per_s": -5.96, "quadrupole_coupling_mm_per_s": -0.55, "Vzz_1e21_V_per_m2": 1.25, "asymmetry": 0, "Vzz_axis": "along c"}}, "mean_isomer_shift_mm_per_s": -4.45}, "ground_state": {"method": "r²SCAN+rVV10", "program": "dft", "energy_above_hull_meV_per_atom": 6, "magnetic_order": "none"}, "notes_on_the_results": {"notes": ["By Löwdin's projections in the DFT code, Sb1's valence shell holds 1.82 s and 3.16 p electrons, of which the p orbital along the axis of Vzz holds 1.12 electrons, and the two across it 1.02 each on average; Sb2's valence shell holds 1.92 s and 2.80 p electrons, of which the p orbital along the axis of Vzz holds 0.93 electrons, and the two across it 0.93 each on average. These counts move charge from anions to cations, so they compare only between sites with like neighbours, and to about 0.03 electron. In our tests an imbalance of under 0.2 electron followed the gradient poorly. In a few test crystals an s electron was worth about −19 mm/s of shift, and a p electron +1.", "The isomer shift is against InSb, from the density at the nucleus by a straight line that is fitted to the measured shifts of 16 sites. How well it ranks similar crystals hasn't been tested.", "The remaining notes are on the crystal's structure and ground state.", "The ground state's bands, in r²SCAN+rVV10, touch or overlap only slightly, and that functional can close a real gap."]}, "run_times": {"this_property": ["r²SCAN+rVV10 single point with electric field gradients (7 atoms, 2,000 k-points): 92 s on 4 vCPUs (Intel Xeon).", "r²SCAN+rVV10 single point with electric field gradients on a coarser k-mesh as a check (7 atoms, 1,024 k-points): 33 s on 4 vCPUs (Intel Xeon).", "r²SCAN+rVV10 single point (7 atoms, 196 k-points): 8 s on 4 vCPUs (AMD EPYC).", "Together these used 8.9 vCPU-minutes."]}}